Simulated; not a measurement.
{"film": "amorphous Si₃N₄", "guest": "Be", "charge": "0", "method": "Plane-wave PAW DFT in our DFT code, at Γ, in fixed periodic cells with one added atom of the guest. Many starts were proposed by a learned potential, and r²SCAN found every structure here, with a cutoff of 330 eV, coarse grids and a held total spin. Energies are single points at those structures, with a free spin and the program's search for lower electronic states, in r²SCAN, r²SCAN+rVV10 and PBEsol at 570 eV, and in HSE06 and DD-PBE0 at 510 eV. (The cutoffs are smooth, and the program's warnings quote their upper ends, 10% higher.) Another method may prefer another site, spin or path than r²SCAN's. DD-PBE0 is PBE0 with 1/ε∞ of exact exchange, here 0.24. A full shell with a wide gap was tested for a magnetic state only in r²SCAN. There is no spin–orbit coupling, and no thermal or zero-point term. A cell's highest filled and lowest empty Kohn–Sham levels are given where they lie at the guest, shifted for its images, which can put them outside the gap.", "cells": "The film is modelled by 6 periodic cells, with no surface, which were chosen from 32 for a low energy, a wide gap and few dangling bonds. First learned NEP potentials quenched them from the melt at a median rate of about 20 K/ps and a chosen density, with springs against gas molecules, and the learned PET-MAD-S 1.6 annealed those. r²SCAN, in an earlier build of our DFT code, then aged each by keeping whichever of over 100 local disturbances lowered it, and r²SCAN+rVV10 relaxed it to zero stress. This record uses 4 of them.", "check_against_measurements": "This film and charge haven't been checked. In the method's main check, which it missed, singly charged ions' barriers in SiO₂ and As₂Se₃ were about a quarter too low. Six looser comparisons were from 56% too low to 31% too high, and four disputed or doubtful measurements were missed by factors of 2 to 9.", "known_errors": "Cells' barriers scatter by a median 21% of their mean. A missed chain leaves a barrier too high, and a missed site too low. Searched twice as hard from another seed, 11 barriers under 2.8 eV moved by a mean of 7% (37% at worst). Higher ones are usually too high: 11 moved by a mean of 12% (39% at worst), mostly downwards. The RPA, at r²SCAN's structures, differed from 113 full shells' barriers by a mean of 4%, and VASP's r²SCAN from 14 barriers by 1%. In cells four times as large, 9 barriers at charge +1 moved by a mean of 1.4%, and 3 other saddles weren't found again. Real films have rarer and deeper traps, and other defects, than a few small cells do.", "film_alone": {"atoms_in_a_cell": {"N": 64, "Si": 48}, "density_g_per_cm3": 3.08, "r²SCAN_permittivity_at_Γ_as_a_median_of_three_cells": {"static": 8.44, "optical": 4.11}, "gap_at_Γ_eV": {"r²SCAN": 3.44, "r²SCAN+rVV10": 3.4, "PBEsol": 2.91, "HSE06": 4.31, "DD-PBE0": 4.98}, "flaws_summed_over_these_cells": {"N with 4 bonds": 14, "N with 2 bonds": 8, "Si with 5 bonds": 6}}, "definitions": "A cell's barrier is the highest top on the lowest chain of hops found that takes the guest from its lowest site to a site at least 10 Å away, and counts from the lowest site. The search, in r²SCAN, pulled the guest from the low sites in many directions, ran elastic bands between some of them, converged the saddles that mattered, and relaxed to both sides of each. The other methods were run only at the first site and r²SCAN's one or two highest tops, so they can miss their own highest. It's that atom's own barrier, with no field and no other defect. The charge is the whole cell's, and the barrier has no correction for its images. The film's strain energy is that of its atoms as they stand, with the guest taken away, over the untouched film. Its lasting change compares the last site with the first, each emptied and relaxed. Two of the film's atoms count as bonded up to 0.33 Å over their covalent radii's sum, unless both are Si, Ge, B or P and they share two or more N, O or C neighbours. A bond is listed as broken or made only if their distance also changes by over 0.5 Å, and a metal's contacts with metals, Si or Ge aren't listed.", "this_charge's_mean_energy_over_the_stablest_at_mid-gap_eV": {"r²SCAN": 0.0, "HSE06": 0.0}, "mean_barrier_eV": {"r²SCAN": 3.14, "r²SCAN+rVV10": 3.14, "PBEsol": 3.11, "HSE06": 3.2, "DD-PBE0": 3.2}, "methods_spread_percent_of_r²SCAN's": 3, "methods_agree_on_the_cells'_order": true, "rates": {"about": "log₁₀ of the rate a second of such a move, from each method's mean barrier, with an assumed prefactor of 10¹³ a second, no field, and the film and the charge unchanged. An error of 0.2 eV is 1.5 powers of ten at 400 °C.", "100 °C": {"r²SCAN": -29.4, "r²SCAN+rVV10": -29.4, "PBEsol": -29.0, "HSE06": -30.2, "DD-PBE0": -30.2, "r²SCAN's_slowest_and_fastest_cells": [-36.8, -19.8]}, "400 °C": {"r²SCAN": -10.5, "r²SCAN+rVV10": -10.5, "PBEsol": -10.3, "HSE06": -11.0, "DD-PBE0": -11.0, "r²SCAN's_slowest_and_fastest_cells": [-14.6, -5.2]}}, "by_cell": {"cell 1": {"search": "152 pulls and 6 bands met 94 sites and 16 converged saddles, in 5,176 force calls, of which the last 3,670 gained little or nothing.", "barrier_eV": {"r²SCAN": 2.43, "r²SCAN+rVV10": 2.38, "PBEsol": 2.42, "HSE06": 2.57, "DD-PBE0": 2.55}, "r²SCAN": {"lowest_site": {"film's_bonds_changed": {"broken": {"Si–N": 1}, "made": {"Si–N": 1}}, "neighbours_Å": "N 1.59, N 1.71, N 1.72, N 1.89", "guest's_Bader_charge_e": 1.72, "cell's_moment_μB": 0, "highest_filled_level": {"over_the_film's_valence_edge_eV": 0.61, "share_on_the_guest": 0.01}, "film's_strain_energy_eV": 4.84, "atoms_within_3.6_Å_of_the_guest_xyz": "N -0.01 -0.15 -1.59; N 1.54 0.69 0.27; N -0.28 -1.40 0.96; N -1.15 1.11 1.00; Si -1.64 -0.49 1.45; Si 1.56 0.50 -1.57; Si 1.51 -0.43 1.76; Si -1.23 2.51 -0.06; Si -0.65 -1.46 -2.42; Si 1.87 2.37 0.21; N 0.80 1.00 2.78; N 2.81 -0.70 -1.54; N -0.95 2.61 -1.74; N 0.39 3.31 0.34; Si -0.76 1.81 2.72; N 1.83 2.38 -1.57; Si 0.06 -3.11 1.39; N -3.19 -0.87 0.86; N -0.62 -2.99 -1.63"}, "highest_top": {"distance_from_the_lowest_site_Å": 6.3, "film's_bonds_changed_since_then": {"broken": {"Si–N": 1}}, "neighbours_Å": "N 1.61, N 1.81, N 2.14, N 2.22, Si 2.46", "guest's_Bader_charge_e": 1.72, "cell's_moment_μB": 0, "film's_strain_energy_eV": 4.9, "atoms_within_3.6_Å_of_the_guest_xyz": "N 0.72 -0.16 1.44; N -1.70 0.08 0.62; N 0.79 1.41 -1.40; N 1.53 -0.86 -1.36; Si -0.95 -0.10 2.16; Si -2.10 -0.67 -1.00; Si 0.45 -0.02 -2.42; N -0.71 -2.45 0.33; Si 2.40 0.63 -1.03; N -1.11 -0.71 -2.42; Si 1.74 1.45 1.60; Si 1.70 -1.68 1.57; N 3.03 0.85 0.59; N -2.97 0.78 -1.17; N -1.06 1.50 2.88; N 2.03 -2.77 0.22; N 1.33 3.05 1.17; Si -3.42 0.75 0.52"}, "hops": [{"top_eV": 1.71, "neighbours_at_the_top_Å": "N 1.54, N 1.78, N 1.80, Si 2.13", "next_site_eV": 0.98, "neighbours_there_Å": "N 1.71, N 1.81, N 1.82, N 1.93", "guest_moves_Å": 2.7, "film's_largest_move_Å": 0.5, "lesser_sites_passed": 1}, {"top_eV": 2.34, "top_is": "a site with next to no barrier beside it", "neighbours_at_the_top_Å": "N 1.60, N 1.70, N 1.71, Si 2.12", "next_site_eV": 1.2, "neighbours_there_Å": "N 1.65, N 1.72, N 1.75, N 1.90", "guest_moves_Å": 3.2, "film's_largest_move_Å": 0.4, "lesser_sites_passed": 1}, {"top_eV": 1.75, "neighbours_at_the_top_Å": "N 1.61, N 1.70, N 1.98", "next_site_eV": 0.93, "neighbours_there_Å": "N 1.64, N 1.68, N 1.76, Si 2.63", "guest_moves_Å": 1.5, "film's_largest_move_Å": 0.2}, {"top_eV": 2.43, "neighbours_at_the_top_Å": "N 1.61, N 1.81, N 2.14, N 2.22, Si 2.46", "next_site_eV": 0.77, "neighbours_there_Å": "N 1.58, N 1.79, N 1.86", "guest_moves_Å": 2.6, "film's_largest_move_Å": 1.1, "lesser_sites_passed": 1}, {"top_eV": 1.23, "neighbours_at_the_top_Å": "N 1.52, N 1.62", "next_site_eV": 0.31, "neighbours_there_Å": "N 1.52, N 1.60, N 1.71", "guest_moves_Å": 2.1, "film's_largest_move_Å": 0.7}, {"top_eV": 0.74, "neighbours_at_the_top_Å": "N 1.50, N 1.53", "next_site_eV": 0.0, "neighbours_there_Å": "N 1.59, N 1.71, N 1.72, N 1.89", "guest_moves_Å": 1.8, "film's_largest_move_Å": 0.4}], "film's_bonds_changed_at_the_end": "none", "lasting_change_in_the_film_eV": 0.0}}, "cell 2": {"search": "14 paths that a learned potential proposed, 1079 pulls (375 of them drawing together atoms of the film that had lost a bond) and 21 bands met 262 sites and 99 converged saddles, in 30,632 force calls, of which the last 7,253 gained little or nothing.", "barrier_eV": {"r²SCAN": 2.97, "r²SCAN+rVV10": 2.95, "PBEsol": 2.85, "HSE06": 3.03, "DD-PBE0": 3.03}, "r²SCAN": {"lowest_site": {"film's_bonds_changed": {"broken": {"Si–N": 4}, "made": {"Si–N": 2, "Si–Si": 1}}, "neighbours_Å": "N 1.65, N 1.73, N 1.79", "cell's_moment_μB": 0, "film's_strain_energy_eV": 5.12, "atoms_within_3.6_Å_of_the_guest_xyz": "N -1.39 0.54 0.71; N 1.29 1.13 -0.27; N 0.42 -1.72 -0.30; Si -2.52 -0.53 -0.10; N -1.89 -0.59 -1.68; Si 1.22 -2.01 1.23; Si 1.32 2.09 1.27; Si 1.32 -1.55 -1.96; N 1.78 -0.67 2.14; Si 0.78 2.15 -1.75; Si -1.67 2.22 1.10; N -0.89 1.96 -2.21; Si -0.75 -1.30 -2.73; Si -0.95 -2.97 0.28; N -0.22 -2.63 1.85; Si 3.02 0.63 -1.07; N -0.15 3.00 1.36; Si -1.94 0.76 -2.73; N -2.58 -2.31 0.25; N 2.93 -1.07 -1.65"}, "highest_top": {"distance_from_the_lowest_site_Å": 10.5, "film's_bonds_changed_since_then": {"broken": {"Si–N": 7, "Si–Si": 1}, "made": {"Si–N": 6, "Si–Si": 1}}, "neighbours_Å": "N 1.57, N 1.60, N 2.18, N 2.24", "guest's_Bader_charge_e": 1.72, "cell's_moment_μB": 0, "film's_strain_energy_eV": 5.99, "atoms_within_3.6_Å_of_the_guest_xyz": "N 1.28 0.27 0.87; N -1.39 -0.77 0.19; Si -1.40 -0.62 -1.47; N 0.17 -1.38 -1.68; N -1.01 1.13 -1.65; Si 0.27 0.10 2.30; Si 2.40 0.66 -0.34; N -1.31 0.84 2.20; Si -2.38 -0.29 1.46; Si -0.56 -2.00 2.01; N 1.75 2.09 -1.06; Si 0.52 1.99 -2.24; Si 0.80 -2.86 -0.88; N 2.55 -0.38 -1.72; Si 1.26 -0.61 -2.82; N 0.17 -3.11 0.75"}, "hops": [{"top_eV": 2.27, "neighbours_at_the_top_Å": "N 1.55, N 1.57, Si 1.93, N 2.16", "next_site_eV": 0.95, "neighbours_there_Å": "N 1.65, N 1.69, N 1.70, Si 2.12", "guest_moves_Å": 2.3, "film's_largest_move_Å": 1.6, "lesser_sites_passed": 4}, {"top_eV": 2.5, "neighbours_at_the_top_Å": "N 1.61, N 1.63, N 1.70, N 2.20", "next_site_eV": 0.68, "neighbours_there_Å": "N 1.60, N 1.69, N 1.72, N 1.98", "guest_moves_Å": 3.3, "film's_largest_move_Å": 1.2, "lesser_sites_passed": 4}, {"top_eV": 1.53, "neighbours_at_the_top_Å": "N 1.60, N 1.66, N 1.79, N 1.85", "next_site_eV": 0.54, "neighbours_there_Å": "N 1.61, N 1.67, N 1.77, N 1.80", "guest_moves_Å": 0.1, "film's_largest_move_Å": 1.2, "lesser_sites_passed": 1}, {"top_eV": 2.93, "neighbours_at_the_top_Å": "N 1.58, N 1.67, N 1.97, N 2.13, Si 2.33, Si 2.37", "next_site_eV": 1.85, "neighbours_there_Å": "N 1.60, N 1.69", "guest_moves_Å": 3.6, "film's_largest_move_Å": 0.4, "lesser_sites_passed": 2}, {"top_eV": 2.55, "top_is": "the highest point of a pull or a band, as no saddle converged", "neighbours_at_the_top_Å": "N 1.61, N 1.70", "next_site_eV": 0.15, "neighbours_there_Å": "N 1.66, N 1.70, N 1.79", "guest_moves_Å": 1.3, "film's_largest_move_Å": 1.1, "lesser_sites_passed": 2}, {"top_eV": 2.97, "neighbours_at_the_top_Å": "N 1.57, N 1.60, N 2.18, N 2.24", "next_site_eV": 2.52, "neighbours_there_Å": "N 1.59, N 1.61, N 1.81, Si 2.50", "guest_moves_Å": 3.6, "film's_largest_move_Å": 0.8, "lesser_sites_passed": 1}], "film's_bonds_changed_at_the_end": {"broken": {"Si–N": 7, "Si–Si": 1}, "made": {"Si–N": 6, "Si–Si": 1}}, "lasting_change_in_the_film_eV": 0.22}}, "cell 3": {"search": "8 paths that a learned potential proposed, 813 pulls (179 of them drawing together atoms of the film that had lost a bond) and 21 bands met 224 sites and 68 converged saddles, in 25,430 force calls, of which the last 7,311 gained little or nothing.", "barrier_eV": {"r²SCAN": 3.48, "r²SCAN+rVV10": 3.5, "PBEsol": 3.56, "HSE06": 3.54, "DD-PBE0": 3.53}, "r²SCAN": {"lowest_site": {"film's_bonds_changed": {"broken": {"Si–N": 1}, "made": {"Si–Si": 1}}, "neighbours_Å": "N 1.57, N 1.69, N 1.74", "guest's_Bader_charge_e": 1.73, "cell's_moment_μB": 0, "film's_strain_energy_eV": 4.75, "atoms_within_3.6_Å_of_the_guest_xyz": "N -0.56 -1.46 0.19; N 0.97 0.95 -1.00; N -0.37 1.35 1.04; Si 0.01 2.39 -0.37; Si 1.17 1.12 2.16; N 2.38 0.35 1.24; Si 2.68 0.80 -0.40; Si 0.60 -2.73 0.44; Si -1.99 -1.76 1.04; Si -2.06 1.12 1.71; Si 1.14 0.61 -2.72; N -2.97 -0.34 1.21; N 1.52 -2.19 1.84; N 0.52 -0.04 3.20; N 3.10 -0.66 -1.23; N 1.17 -2.98 -1.20; N -0.34 1.32 -3.19; Si 0.31 -1.74 3.10; N -1.40 3.17 -0.99"}, "highest_top": {"distance_from_the_lowest_site_Å": 6.1, "film's_bonds_changed_since_then": {"broken": {"Si–Si": 1}}, "neighbours_Å": "N 1.54, Si 1.96, Si 2.15", "guest's_Bader_charge_e": 1.65, "cell's_moment_μB": 0, "film's_strain_energy_eV": 3.08, "atoms_within_3.6_Å_of_the_guest_xyz": "N -0.07 -0.97 1.20; Si 0.66 -0.06 -1.84; Si -0.94 0.47 1.87; N 0.19 1.77 1.52; N -2.24 0.58 0.69; N 1.58 1.43 -1.39; Si 1.37 -2.09 0.92; Si -1.09 -2.40 0.75; N -0.53 0.97 -2.64; N -0.83 2.84 -0.74; Si 0.30 2.38 -1.98; Si -2.37 2.06 -0.34; N -1.36 -2.71 -0.94; N 1.21 -1.42 -2.72; N 3.11 -0.55 -1.17; Si 1.83 1.68 2.28; N 2.77 -1.37 1.44; Si -0.63 3.26 0.95; N 3.11 1.20 1.29; N 0.25 -3.36 1.23"}, "hops": [{"top_eV": 2.56, "neighbours_at_the_top_Å": "N 1.62, N 1.67, Si 2.17, N 2.22", "next_site_eV": 1.26, "neighbours_there_Å": "N 1.64, N 1.66, N 1.68", "guest_moves_Å": 3.4, "film's_largest_move_Å": 0.3, "lesser_sites_passed": 2}, {"top_eV": 3.42, "neighbours_at_the_top_Å": "N 1.63, N 1.71, N 1.91, N 2.24", "next_site_eV": 2.18, "neighbours_there_Å": "N 1.57, N 1.65, N 1.72", "guest_moves_Å": 3.0, "film's_largest_move_Å": 0.3}, {"top_eV": 3.48, "neighbours_at_the_top_Å": "N 1.54, Si 1.96, Si 2.15", "next_site_eV": 1.76, "neighbours_there_Å": "N 1.66, N 1.66, Si 2.06", "guest_moves_Å": 3.5, "film's_largest_move_Å": 0.7, "lesser_sites_passed": 1}, {"top_eV": 2.69, "neighbours_at_the_top_Å": "N 1.52, Si 2.04, N 2.26, Si 2.46", "next_site_eV": 1.87, "neighbours_there_Å": "N 1.60, N 1.69, N 1.92, Si 2.41", "guest_moves_Å": 1.9, "film's_largest_move_Å": 0.6}, {"top_eV": 3.0, "neighbours_at_the_top_Å": "N 1.67, N 1.74, Si 2.67", "next_site_eV": 1.95, "neighbours_there_Å": "N 1.55, N 1.63, N 1.73, Si 2.13", "guest_moves_Å": 3.4, "film's_largest_move_Å": 1.3, "lesser_sites_passed": 5}, {"top_eV": 3.36, "neighbours_at_the_top_Å": "N 1.59, N 1.81, N 2.14, Si 2.45", "next_site_eV": 1.4, "neighbours_there_Å": "N 1.60, N 1.70, N 1.73", "guest_moves_Å": 2.7, "film's_largest_move_Å": 0.6}], "film's_bonds_changed_at_the_end": {"broken": {"Si–N": 1}, "made": {"Si–N": 2}}, "lasting_change_in_the_film_eV": 1.12}}, "cell 4": {"search": "7 paths that a learned potential proposed, 372 pulls (88 of them drawing together atoms of the film that had lost a bond) and 14 bands met 107 sites and 38 converged saddles, in 11,105 force calls, of which the last 7,383 gained little or nothing.", "barrier_eV": {"r²SCAN": 3.69, "r²SCAN+rVV10": 3.7, "PBEsol": 3.62, "HSE06": 3.67, "DD-PBE0": 3.67}, "r²SCAN": {"lowest_site": {"film's_bonds_changed": {"broken": {"Si–N": 3}, "made": {"Si–N": 2}}, "neighbours_Å": "N 1.64, N 1.66, N 1.88", "guest's_Bader_charge_e": 1.74, "cell's_moment_μB": 0, "film's_strain_energy_eV": 4.11, "atoms_within_3.6_Å_of_the_guest_xyz": "N 0.98 -1.32 0.02; N -1.47 -0.35 0.68; N 0.36 1.70 -0.72; Si -1.37 -0.02 2.37; Si -2.29 -1.54 -0.26; N 0.28 0.18 2.78; Si 0.52 -2.60 -0.99; Si 2.09 -1.48 1.21; Si -1.26 2.27 -1.20; N 0.29 0.16 -2.91; N -1.17 -2.41 -1.30; Si 1.23 1.45 -2.37; Si 1.04 2.95 0.46; N -2.19 1.21 -2.12; N 1.88 2.18 1.74; N -2.04 2.72 0.21; N 3.31 -0.24 1.21"}, "highest_top": {"distance_from_the_lowest_site_Å": 3.2, "film's_bonds_changed_since_then": {"broken": {"Si–N": 1}, "made": {"Si–N": 1}}, "neighbours_Å": "N 1.62, N 1.69, Si 2.44", "guest's_Bader_charge_e": 1.64, "cell's_moment_μB": 0, "lowest_empty_level": {"over_the_film's_valence_edge_eV": 3.03, "share_on_the_guest": 0.25}, "film's_strain_energy_eV": 3.39, "atoms_within_3.6_Å_of_the_guest_xyz": "N 0.04 1.36 -0.88; N -1.24 -0.71 -0.91; Si 0.42 2.09 0.56; Si -0.62 0.39 -2.13; N 0.90 -2.14 0.05; Si -0.73 -2.27 -0.34; Si 1.29 -1.35 1.57; N -0.31 1.50 2.05; Si -2.81 -1.09 -0.24; N -1.97 -2.14 0.87; N -0.04 -1.21 2.79; N 2.55 0.49 -1.69; N 2.16 2.10 0.81; Si 0.53 0.43 3.09; N 0.47 -0.46 -3.17; Si 3.25 0.99 -0.36; Si -1.65 -1.74 2.49"}, "hops": [{"top_eV": 3.69, "neighbours_at_the_top_Å": "N 1.62, N 1.69, Si 2.44", "next_site_eV": 2.77, "neighbours_there_Å": "N 1.64, N 1.69, N 1.89", "guest_moves_Å": 3.7, "film's_largest_move_Å": 0.7, "lesser_sites_passed": 3}, {"top_eV": 3.19, "neighbours_at_the_top_Å": "N 1.71, N 1.98, N 2.06, N 2.14", "next_site_eV": 2.05, "neighbours_there_Å": "N 1.48, N 1.63, N 1.73", "guest_moves_Å": 2.3, "film's_largest_move_Å": 1.0, "lesser_sites_passed": 1}, {"top_eV": 3.64, "neighbours_at_the_top_Å": "N 1.46, N 1.64, N 2.14", "next_site_eV": 2.53, "neighbours_there_Å": "N 1.55, N 1.67, N 1.73", "guest_moves_Å": 2.4, "film's_largest_move_Å": 1.0, "lesser_sites_passed": 2}, {"top_eV": 3.11, "neighbours_at_the_top_Å": "N 1.62, N 1.67, N 2.18, N 2.22", "next_site_eV": 2.42, "neighbours_there_Å": "N 1.66, N 1.67, N 1.70", "guest_moves_Å": 1.4, "film's_largest_move_Å": 1.0, "lesser_sites_passed": 1}, {"top_eV": 3.33, "neighbours_at_the_top_Å": "N 1.76, N 1.77, N 1.96", "next_site_eV": 2.21, "neighbours_there_Å": "N 1.67, N 1.77, N 1.84", "guest_moves_Å": 1.8, "film's_largest_move_Å": 0.7}, {"top_eV": 2.59, "neighbours_at_the_top_Å": "N 1.64, N 1.97, N 2.03, N 2.18, Si 2.37", "next_site_eV": 0.17, "neighbours_there_Å": "N 1.65, N 1.67, N 1.84", "guest_moves_Å": 2.6, "film's_largest_move_Å": 0.4}], "film's_bonds_changed_at_the_end": {"broken": {"Si–N": 1}, "made": {"Si–N": 1}}, "lasting_change_in_the_film_eV": -0.33}}}, "doubts": ["Some of these results are doubtful; see the notes after them."], "notes_on_the_results": {"doubts": ["At the lowest site in cell 1, the guest binds to or undoes a flaw of the cell's own (N with 2 bonds, N with 4 bonds), which may hold some of the charge, and may be rarer in a real film.", "At the lowest site in cell 2, the guest binds to or undoes a flaw of the cell's own (N with 4 bonds), which may hold some of the charge, and may be rarer in a real film.", "At the lowest site in cell 3, the guest binds to or undoes a flaw of the cell's own (N with 2 bonds, N with 4 bonds), which may hold some of the charge, and may be rarer in a real film.", "In cell 3 the guest leaves the film damaged, so a lower way probably exists, which may be a collective one.", "At the lowest site in cell 4, the guest binds to or undoes a flaw of the cell's own (N with 2 bonds, N with 4 bonds), which may hold some of the charge, and may be rarer in a real film."]}, "run_times": ["further relaxations at one charge, in r²SCAN at the searches' cutoff, in our DFT code, 4 runs (113 atoms): 640 to 1,350 s each on 8 vCPUs (AMD EPYC).", "a stretch of the search for hops, in r²SCAN at the searches' cutoff, in our DFT code, 4 runs (113 atoms): 3,932 to 7,091 s each on 8 vCPUs (AMD EPYC).", "single points in r²SCAN, with the search for lower states, in our DFT code, 15 runs (112 to 113 atoms): 62 to 1,144 s each on 8 vCPUs (AMD EPYC, AMD EPYC 9755, Intel Xeon, Intel Xeon 6975P-C).", "single points in r²SCAN, then r²SCAN+rVV10, then PBEsol, with the search for lower states, in our DFT code, 12 runs (113 atoms): 52 to 281 s each on 8 vCPUs (AMD EPYC, AMD EPYC 9755, Intel Xeon, Intel Xeon Platinum 8259CL).", "single points in HSE06, then DD-PBE0, with the search for lower states, in our DFT code, 6 runs (113 atoms): 85 to 193 s each on 16 vCPUs (AMD EPYC, AMD EPYC 9755, Intel Xeon, Intel Xeon 6975P-C).", "relaxations of the film with the guest taken out, in r²SCAN at the searches' cutoff, in our DFT code, 4 runs (112 atoms): 177 to 512 s each on 4 vCPUs (AMD EPYC 9755, Intel Xeon).", "searches for saddles and their ends with a learned potential, and not DFT, 6 runs (113 atoms): 287 to 367 s each on one shared H100.", "saddles from proposed paths, in r²SCAN at the searches' cutoff, in our DFT code, 3 runs (113 atoms): 1,262 to 3,582 s each on 8 vCPUs (AMD EPYC).", "a stretch of the search for hops, in r²SCAN at the searches' cutoff, in our DFT code, 8 runs (113 atoms): 2,139 to 7,469 s each on 16 vCPUs (AMD EPYC, Intel Xeon).", "bands that could complete a lower chain, in r²SCAN at the searches' cutoff, in our DFT code, 4 runs (113 atoms): 33 to 42 s each on one H100.", "a stretch of the search for hops, in r²SCAN at the searches' cutoff, in our DFT code, 2 runs (113 atoms): 650 to 1,264 s each on one H100.", "single points in HSE06, then DD-PBE0, with the search for lower states, in our DFT code, 6 runs (113 atoms): 13 to 16 s each on one H100."]}